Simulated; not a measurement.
{"formula": "LaB6", "space_group": "Pm-3m", "property": "the gap and the moments in HISS, a hybrid with two range separations", "method": {"name": "a middle-range hybrid, starting from the crystal as relaxed in r²SCAN", "program": "dft", "run_in": "HISS", "in_general": "HISS has exact exchange only at middle range (Lucero et al., 2012). Spin–orbit coupling and zero-point motion are left out. Allowing for those, in our tests it usually beat HSE06 in main-group semiconductors above 1.5 eV (tetrahedral ones mostly within 0.3), copper and silver halides, and wide-gap ionic crystals, though there it stays too narrow. Narrower gaps were too wide, and transition-metal oxides' by up to 3 eV. The DFT code gives the levels and the moments, and our own scripts find the band edges among them.", "caveats": ["The authors of HISS fitted its three parameters partly to the band gaps of a small set of solids, and this crystal may have been among them."]}, "notes": ["The DFT code calculated the crystal as relaxed in r²SCAN, with no atom moved, in HISS, which has exact exchange only at middle range, on PBE: at most 36%, where two electrons are 0.8 Å apart, and none where they meet or are far apart.", "The ground state has no moments and none were allowed here, so a gap that needs them would be missed."], "structure": {"cell": {"a": 4.153}, "sites": [["La", "1a", 0, 0, 0], ["B", "6f", 0.2, 0.5, 0.5]], "relaxed_in": "r²SCAN", "starting_structure": "a measured one from the Crystallography Open Database"}, "values": {"band_gap_by_HISS_in_eV": 0, "excess_of_the_least_direct_gap_over_the_band_gap_by_HISS_in_eV": null}, "notes_on_the_results": {"notes": ["Band gap (HISS): none.", "Band gap (r²SCAN): none, so it is a metal. The density of states at the Fermi level, averaged over about 0.1 eV, is 0.11 per eV per atom."]}, "run_times": {"this_calculation": ["HISS single point (7 atoms, 256 k-points): 13 s on 16 vCPUs (AMD EPYC)."]}}